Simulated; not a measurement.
{"formula": "Sn(SeO3)2", "space_group": "P2_1/c", "property": "spin–orbit splittings at the band edges", "method": {"name": "r²SCAN with spin–orbit coupling", "program": "dft", "known_error": "In our tests on 11 semiconductors with no atom heavier than tellurium, r²SCAN's split-off energies were typically 5% under the measured ones (in Carrier and Wei, arXiv:cond-mat/0403409), while its gaps are usually too narrow, and its spin splittings have had only one test against measurement (Sakano et al., arXiv:1205.3005)."}, "notes": ["The bands, and so the gap, were made self-consistent with spin–orbit coupling, with no atom moved.", "The crystal has an inversion, which with time reversal keeps every level twofold, so no band's spins are split.", "Coordinates of k are in the reciprocal axes of the conventional cell.", "The remaining notes are on the crystal's structure and ground state.", "The gap in r²SCAN is typically 20 to 30% too narrow, by our tests."], "values": {"r²SCAN_gap_without_the_coupling_eV": 4.0, "r²SCAN_gap_with_the_coupling_eV": 4.0, "valence_top_at": "near k = (0.03, 0, −0.15)", "conduction_bottom_at": "near k = (0.32, 0, 0.32)", "valence_spin_splitting_meV": 0, "valence_spin_splitting_coefficient_α_eV_Å": 0, "conduction_spin_splitting_meV": 0, "conduction_spin_splitting_coefficient_α_eV_Å": 0}, "structure": {"cell": {"a": 4.809, "b": 8.595, "c": 7.032, "beta": 111.4}, "sites": [["Sn", "2a", 0, 0, 0], ["Se", "4e", 0.3615, 0.1506, 0.6878], ["O", "4e", 0.0825, 0.0642, 0.7429], ["O", "4e", 0.2779, 0.1571, 0.198], ["O", "4e", 0.3496, 0.6536, 0.5798]], "relaxed_in": "r²SCAN", "starting_structure": "a calculated one from the Materials Project"}, "ground_state": {"method": "r²SCAN", "program": "dft", "energy_above_hull_meV_per_atom": 0, "magnetic_order": "none"}, "notes_on_the_results": {"notes": ["Without the coupling, neither edge is a threefold level that lies clear of the other bands, so no split-off energy is given."]}, "run_times": {"this_property": ["r²SCAN+SOC single point with band energies (18 atoms, 40 k-points, with a search for the band edges): 8.6 min on 16 vCPUs (Intel Xeon)."]}}